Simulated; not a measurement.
{"formula": "Ag2CdGeTeSe3", "space_group": "Cm", "property": "surface energy and band edges", "of": {"face": "(1 1 1)", "terminations": ["Se, with Ge at 0.38 Å, Se at 0.75 Å and Ag at 1.12 Å beneath it as cut", "Ag, with Se at 0.37 Å and Cd at 0.61 Å beneath it as cut"]}, "method": {"name": "r²SCAN+rVV10 on a slab, with HSE06 for the band edges that are marked so", "program": "dft", "known_error": "In our tests on ten faces, ionisation energies were on average 0.4 eV off in HSE06 and 0.8 in r²SCAN, and up to 1.1 and 1.7 too low (MgO), and seven faces' affinities 0.3 and 0.4 eV off on average, and up to 0.9 and 1.2; the surface energy is untested."}, "notes": ["The cut breaks 4.7 Ag–Se (2.60 to 2.61 Å), 1.6 Ag–Te (2.77 Å), 1.6 Cd–Se (2.69 Å) and 1.6 Ge–Te (2.59 Å) bonds per nm², for the two new faces together.", "The slab's two sides differ, so its energy and stress are their means, and any pair of numbers is in the order of the terminations.", "The slab is bare and stoichiometric. A learned potential (PET-OMat) chose its cut and starting positions, from which r²SCAN+rVV10 relaxed it, with its middle held. A reconstruction may have been missed.", "The values leave out spin–orbit coupling.", "The remaining notes are on the crystal's structure and ground state.", "r²SCAN+rVV10 puts Cu's and Ag's filled d levels too high, so such a compound's gap is typically 0.6 to 1.1 eV too narrow, and can close."], "caution": "Some of these results are doubtful; see the notes after them.", "values": {"mean_surface_energy_J_per_m2": 0.41, "ionisation_energy_eV": [5.27, 5.32], "electron_affinity_eV": [5.1, 5.14], "ionisation_energy_hse06_eV": [5.56, 5.63], "electron_affinity_hse06_eV": [4.87, 4.94], "mean_tensile_surface_stress_averaged_over_directions_N_per_m": 0.5, "outer_atoms_move_out_from_slab_middle_A": [{"Se": -0.3}, {"Ag": -0.96}]}, "structure": {"cell": {"a": 8.529, "b": 8.358, "c": 7.38, "beta": 124.12}, "sites": [["Ag", "4b", 0, 0.2287, 0], ["Cd", "2a", 0.4705, 0, 0.4801], ["Ge", "2a", 0.9653, 0, 0.4816], ["Te", "2a", 0.3313, 0, 0.7476], ["Se", "2a", 0.8499, 0, 0.7087], ["Se", "4b", 0.3644, 0.2721, 0.2451]], "relaxed_in": "r²SCAN+rVV10", "starting_structure": "a calculated one from the Open Quantum Materials Database", "slab": {"atoms": 48, "thickness_A": 20.3, "surface_cell": {"a": 5.97, "b": 11.15, "gamma": 75.0}}}, "ground_state": {"method": "r²SCAN+rVV10", "program": "dft", "energy_above_hull_meV_per_atom": 40, "magnetic_order": "none"}, "notes_on_the_results": {"notes": ["Relaxing moves Ag atoms by up to 1.2 Å, so the values are of a face that has rearranged, and may no longer end as it was cut.", "Another cut of this face, which the learned potential puts about as low or lower, wasn't calculated to the end or failed a check."]}, "run_times": {"this_property": ["The learned potential PET-OMat, first guess at the structure, which DFT may not use (8 atoms): 13 s on 4 vCPUs (AMD EPYC).", "The learned potential PET-OMat, screening and relaxations of candidate slabs, 4 runs (at most 128 atoms): from 48 s (1 face) to 3.6 min (14 faces) on 16 vCPUs, summing to 6.7 min.", "r²SCAN+rVV10 single point, 30 runs: from 21 s (32 atoms, 6 k-points, cell with vacuum) to 9.7 min (96 atoms, 25 k-points, cell with vacuum) on 16 vCPUs, summing to 77 min.", "r²SCAN+rVV10 single point, 2 runs (8 atoms, 150 k-points): 17 to 21 s each on 4 vCPUs (AMD EPYC).", "r²SCAN+rVV10 relaxation in a fixed cell, 7 runs (cell with vacuum): from 64 s (32 atoms, 8 k-points, 6 steps) to 3.7 min (64 atoms, 6 k-points, 9 steps) on 16 vCPUs (AMD EPYC), summing to 16 min.", "r²SCAN+rVV10 single point with band energies, 3 runs (cell with vacuum): from 3.5 min (48 atoms, 15 k-points, bands at 22 k-points) to 3.8 min (64 atoms, 12 k-points, bands at 17 k-points) on 16 vCPUs (AMD EPYC), summing to 11 min.", "r²SCAN+rVV10 single point with band energies, 2 runs (8 atoms, bands at 1 k-point): 16 s (75 k-points) and 19 s (100 k-points) on 4 vCPUs (AMD EPYC).", "HSE06 single point with band energies, 2 runs (8 atoms, 75 k-points): 38 s (bands at 1 k-point) and 47 s (bands at 5 k-points) on 16 vCPUs (AMD EPYC).", "HSE06 single point, 2 runs: 2.2 min (8 atoms, 75 k-points) and 24 min (32 atoms, 6 k-points, cell with vacuum) on 16 vCPUs.", "HSE06 single point, 2 runs (48 atoms, 6 k-points, cell with vacuum): 43 to 51 min each on 32 vCPUs (AMD EPYC).", "Together these used 87 vCPU-hours.", "These runs were for 7 cuts of its faces together."]}}